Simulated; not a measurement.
{"formula": "Ca2LaSnN", "space_group": "P4/mmm", "property": "relaxed structure and formation energy", "method": {"name": "r²SCAN", "program": "dft", "known_error": "On compounds other than oxides and halides in our tests, it missed measured formation enthalpies by 0.06 eV per atom and volumes by 1.6% on average. Its competing phases and elements may have used one too. Put on one zero, their energies agreed within 0.13 meV per atom in nine of ten, but about one magnetic run in fifty ended in another state."}, "notes": ["A learned potential took the relaxation's first steps, and DFT finished it. No distortion of lower symmetry was looked for, except any that an order of spins or orbitals brings, so the crystal may be unstable against one.", "The values with spin–orbit coupling rest on a further run, with no atom moved. All the others leave it out.", "The hull is built from a list of measured and predicted phases of these elements, in the same method. Most of those were relaxed by a learned potential and then loosely by DFT, which in a few left the potential's cell as it was.", "The states at the Fermi level are averaged over about 0.1 eV.", "Our list of phases has no other structure of this formula, so none was compared."], "caution": "Some of these results are doubtful; see the notes after them.", "structure": {"cell": {"a": 4.922, "c": 5.059}, "sites": [["Ca", "2e", 0, 0.5, 0.5], ["La", "1a", 0, 0, 0], ["Sn", "1c", 0.5, 0.5, 0], ["N", "1b", 0, 0, 0.5]], "relaxed_in": "r²SCAN", "before_relaxation": {"source": "a calculated one from the Open Quantum Materials Database", "space_group": "P4/mmm", "cell": {"a": 4.927, "c": 5.048}, "sites": [["Ca", "2e", 0, 0.5, 0.5], ["La", "1a", 0, 0, 0], ["Sn", "1c", 0.5, 0.5, 0], ["N", "1b", 0, 0, 0.5]]}}, "values": {"formation_energy_eV_per_atom": -1.156, "energy_above_hull_meV_per_atom": 0, "cohesive_energy_eV_per_atom": 4.39, "band_gap_eV": 0.0, "states_at_fermi_level_per_eV_per_atom": 0.02, "unenhanced_sommerfeld_coefficient_mJ_per_K2_per_mol_of_atoms": 0.06, "density_g_per_cm3": 4.77, "volume_Å3_per_atom": 24.51, "magnetic_order": "none", "formation_energy_with_spin_orbit_eV_per_atom": -1.158, "band_gap_with_spin_orbit_eV": 0.0, "states_at_fermi_level_with_spin_orbit_per_eV_per_atom": 0.02, "dimensions_of_bonding": 3, "is_polar": false, "nearest_neighbours_Å": {"Ca–N": 2.46, "La–N": 2.53, "La–Sn": 3.48}, "neighbours": {"Ca": "2 N at 2.46 Å (180° apart), 4 Ca at 3.48 Å, 4 La at 3.53 Å and 4 Sn at 3.53 Å", "La": "2 N at 2.53 Å (180° apart), 4 Sn at 3.48 Å and 8 Ca at 3.53 Å", "Sn": "4 La at 3.48 Å and 8 Ca at 3.53 Å [cuboctahedron]", "N": "4 Ca at 2.46 Å and 2 La at 2.53 Å [NCa₄La₂ octahedron]"}, "lowest_mixture_of_other_formulas": [{"formula": "Ca2Sn", "space_group": "Pnma", "share_of_atoms": 0.6, "formation_energy_eV_per_atom": -0.766, "structure_is_from": "the Materials Project"}, {"formula": "LaN", "space_group": "I4mm", "share_of_atoms": 0.4, "formation_energy_eV_per_atom": -1.531, "structure_is_from": "our own calculations"}], "energy_above_that_mixture_meV_per_atom": -84}, "notes_on_the_results": {"notes": ["The formation energy is relative to fcc Ca, double hcp La, grey Sn and N₂ molecules.", "The LaN in the mixture lies 12 meV per atom below a measured form, which is in space group Fm-3m (COD 1537959).", "The relaxed crystal is itself among the listed phases, one from OQMD.", "No moments survive from a start with parallel spins.", "It has no gap, as the valence and conduction bands overlap, by at least 0.47 eV.", "With spin–orbit coupling it has no gap, as the valence and conduction bands overlap by at least 0.26 eV. Without it there is none, as they overlap by at least 0.47 eV. The two overlaps come from different k-points, so a change in them needn't all be the coupling's.", "Its bands, in r²SCAN, touch or overlap only slightly, and that functional can close a real gap."]}, "run_times": {"relaxation_and_ground_state": ["The learned potential PET-MAD, first guess at the structure, which DFT may not use (5 atoms): 17 s on 4 vCPUs (AMD EPYC).", "r²SCAN single point, 4 runs (5 atoms): from 4 s (250 k-points, light settings) to 11 s (686 k-points) on 4 vCPUs (AMD EPYC), summing to 28 s.", "r²SCAN relaxation (5 atoms, 320 k-points, 4 steps): 12 s on 4 vCPUs (AMD EPYC).", "r²SCAN single point with band energies, 3 runs (5 atoms, 360 k-points): from 7 s (bands at 186 k-points) to 11 s (bands at 9 k-points) on 4 vCPUs (AMD EPYC), summing to 27 s.", "r²SCAN single point with band energies (5 atoms, 360 k-points, bands at 559 k-points): 12 s on 16 vCPUs (AMD EPYC).", "r²SCAN single point with density of states (5 atoms, 216 k-points, 1,728-point k-mesh for the density of states): 17 s on 4 vCPUs (AMD EPYC).", "r²SCAN+SOC single point with density of states (5 atoms, 216 k-points, 1,728-point k-mesh for the density of states): 16 s on 16 vCPUs (AMD EPYC).", "r²SCAN+SOC single point with band energies (5 atoms, 216 k-points, bands at 12 k-points): 22 s on 4 vCPUs (AMD EPYC).", "Together these used 16 vCPU-minutes."]}}